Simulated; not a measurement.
{"material": "Al₀.₈₁₂₅Ga₀.₁₈₇₅N/GaN on GaN(0001)", "family": "junctions of wurtzite nitrides and oxides", "design": {"substrate": "GaN", "face": "0001", "first": "Al0.8125Ga0.1875N", "second": "GaN"}, "junction": "Al₀.₈₁₂₅Ga₀.₁₈₇₅N/GaN on GaN(0001)", "substrate": "GaN", "face": "0001", "method": "VASP. Each layer is strained to the substrate's lattice and relaxed in r²SCAN+rVV10. Its band edges are HSE06's, plus the shift that spin–orbit coupling gives the valence edge in r²SCAN. A superlattice of the two, relaxed in r²SCAN, lines them up. An alloy's conduction edge is the centre of its lowest unfolded valley.", "check_against_measurements": {"summary": "Against ten measured wurtzite junctions, all with GaN or ZnO as one side, changes in the barrier for holes were worse than predicting none. That comes from ScAlN on GaN, which missed a second-hand value (Jin et al., 2020, as quoted by Lonergan et al., 2026) by 0.79 eV. Our DFT code gives the same barrier within 0.01, and the cause is unchecked. Scandium was left out of these rules after that was seen. The other nine missed by 0.07 on average, where their measured barriers average only 0.11 and none is over 0.25, so they miss the bar too. Of four barriers for electrons, two came out at about half the measured value, and one at over twice it. Larger barriers are unchecked, and the gaps weren't scored.", "properties": {"barrier for electrons": {"bar": "missed, with only four measured junctions against the six needed, which were 0.18 eV off on barriers that average 0.33", "least_change_taken_as_resolved": "0.35 eV"}, "barrier for holes": {"bar": "missed, with an error in a change of 0.25 eV, or 0.09 without one junction with scandium, where predicting no change has 0.17 and the bar is half of that", "least_change_taken_as_resolved": "0.35 eV"}}, "failed": {"barrier for holes, counting one junction with scandium, which was then left out of the family": "an error in a change of 0.25 eV, against a bar of 0.09 and 0.17 for predicting no change"}}, "limits": "The atoms are at rest and the interfaces abrupt. Each layer is taken as coherent and uniform, whether or not it could be grown so. This method's gaps are mostly too small, by up to about 0.3 eV in cubic III–V compounds, 0.5 in cubic II–VI ones and 0.9 in ZnO, so it can close a narrow gap that is really open. On this polar face the layers' polarisation gives them fields. The barriers are the steps at the interfaces, without those. An alloy's small cell can split its top valence bands without any strain, which lifts its valence edge. The small cell also mixes the valleys, so the conduction edge can lie 0.3 eV above the cell's lowest level, and is then uncertain by about 0.1. The line-up is the mean over two cuts of the alloy's cell, of which the first is shown.", "definition": "A barrier is the step in energy that a carrier meets in passing from the first layer into the second, as the mean of the superlattice's two interfaces. For electrons it is the second layer's conduction edge less the first's, and for holes the first layer's valence edge less the second's.", "barriers_eV": {"HSE06": {"electrons": -1.02, "holes": -0.425}, "HSE06 with spin–orbit coupling": {"electrons": -1.02, "holes": -0.427}}, "alignment_as_calculated": "of type I, with both carriers in the second layer", "fields_along_0001_in_the_superlattices_layers_MV_per_cm": [4.7, -4.3], "first_layer": {"material": "Al0.8125Ga0.1875N", "cell": "one special quasirandom structure of 32 atoms", "unstrained_a_by_Vegards_law_A": 3.117, "mean_strain_in_plane_percent": 2.09, "strain_along_growth_axis_percent": -1.05, "mean_tensile_stress_in_plane_GPa": 9.5, "mean_bond_lengths_A": {"Al–N": 1.911, "Ga–N": 1.961}, "band_gap_eV": {"HSE06": 4.669, "HSE06 with spin–orbit coupling": 4.669}, "HSE06_valleys_above_conduction_edge_eV": {"Γ": [0.0], "U": [1.28, 1.28, 1.28], "K": [1.68], "M": [1.86, 1.84, 1.84]}, "r2SCAN_splitting_of_top_two_valence_bands_by_strain_and_the_cells_low_symmetry_eV": 0.311, "structure_before_relaxing": {"cell_A": [[6.364, 0.0, 0.0], [-3.182, 5.511, 0.0], [0.0, 0.0, 9.897]], "symbols": ["Al", "N", "Al", "N", "Al", "N", "Al", "N", "Al", "N", "Al", "N", "Al", "N", "Ga", "N", "Ga", "N", "Al", "N", "Al", "N", "Al", "N", "Ga", "N", "Al", "N", "Al", "N", "Al", "N"], "positions_A": [[0.0, 1.837, 1.237], [0.0, 1.837, 3.093], [1.591, 0.919, 3.711], [1.591, 0.919, 0.619], [0.0, 1.837, 6.185], [0.0, 1.837, 8.041], [1.591, 0.919, 8.66], [1.591, 0.919, 5.567], [-1.591, 4.593, 1.237], [-1.591, 4.593, 3.093], [0.0, 3.674, 3.711], [0.0, 3.674, 0.619], [-1.591, 4.593, 6.185], [-1.591, 4.593, 8.041], [0.0, 3.674, 8.66], [0.0, 3.674, 5.567], [3.182, 1.837, 1.237], [3.182, 1.837, 3.093], [4.773, 0.919, 3.711], [4.773, 0.919, 0.619], [3.182, 1.837, 6.185], [3.182, 1.837, 8.041], [4.773, 0.919, 8.66], [4.773, 0.919, 5.567], [1.591, 4.593, 1.237], [1.591, 4.593, 3.093], [3.182, 3.674, 3.711], [3.182, 3.674, 0.619], [1.591, 4.593, 6.185], [1.591, 4.593, 8.041], [3.182, 3.674, 8.66], [3.182, 3.674, 5.567]]}, "structure_after_relaxing": {"cell_A": [[6.364, 0.0, 0.0], [-3.182, 5.511, 0.0], [0.0, 0.0, 9.915]], "symbols": ["Al", "N", "Al", "N", "Al", "N", "Al", "N", "Al", "N", "Al", "N", "Al", "N", "Ga", "N", "Ga", "N", "Al", "N", "Al", "N", "Al", "N", "Ga", "N", "Al", "N", "Al", "N", "Al", "N"], "positions_A": [[0.001, 1.831, 1.225], [-0.001, 1.833, 3.133], [1.588, 0.917, 3.703], [1.556, 0.898, 0.632], [0.002, 1.836, 6.159], [0.003, 1.798, 8.053], [1.588, 0.917, 8.637], [1.591, 0.918, 5.602], [-1.595, 4.597, 1.225], [-1.595, 4.594, 3.133], [-0.005, 3.671, 3.698], [-0.034, 3.655, 0.688], [-1.592, 4.595, 6.159], [-1.624, 4.615, 8.053], [-0.003, 3.673, 8.639], [-0.003, 3.672, 5.603], [3.183, 1.838, 1.214], [3.183, 1.838, 3.181], [4.776, 0.922, 3.715], [4.809, 0.94, 0.608], [3.18, 1.836, 6.167], [3.178, 1.835, 8.076], [4.775, 0.92, 8.623], [4.773, 0.922, 5.612], [1.598, 4.597, 1.225], [1.594, 4.595, 3.19], [3.187, 3.675, 3.715], [3.218, 3.695, 0.608], [1.591, 4.593, 6.155], [1.622, 4.611, 8.055], [3.184, 3.675, 8.623], [3.185, 3.672, 5.612]]}}, "second_layer": {"material": "GaN", "cell": "four atoms", "unstrained_a_by_Vegards_law_A": 3.182, "mean_strain_in_plane_percent": 0.0, "strain_along_growth_axis_percent": -0.0, "mean_tensile_stress_in_plane_GPa": 0.0, "mean_bond_lengths_A": {"Ga–N": 1.947}, "band_gap_eV": {"HSE06": 3.224, "HSE06 with spin–orbit coupling": 3.223}, "HSE06_valleys_above_conduction_edge_eV": {"Γ": [-0.0], "U": [2.18, 2.18, 2.18], "K": [3.11], "M": [3.15, 3.15, 3.15]}, "r2SCAN_splitting_of_top_two_valence_bands_eV": 0.004, "structure_before_relaxing": {"cell_A": [[3.182, 0.0, 0.0], [-1.591, 2.756, 0.0], [0.0, 0.0, 5.181]], "symbols": ["Ga", "N", "Ga", "N"], "positions_A": [[0.0, 1.837, 1.295], [0.0, 1.837, 3.238], [1.591, 0.919, 3.886], [1.591, 0.919, 0.648]]}, "structure_after_relaxing": {"cell_A": [[3.182, 0.0, 0.0], [-1.591, 2.756, 0.0], [0.0, 0.0, 5.181]], "symbols": ["Ga", "N", "Ga", "N"], "positions_A": [[0.0, 1.837, 1.291], [0.0, 1.837, 3.243], [1.591, 0.919, 3.881], [1.591, 0.919, 0.652]]}}, "superlattice_before_relaxing": {"cell_A": [[6.364, 0.0, 0.0], [-3.182, 5.511, 0.0], [0.0, 0.0, 30.414]], "symbols": ["Al", "N", "Al", "N", "Al", "N", "Al", "N", "Al", "N", "Al", "N", "Al", "N", "Ga", "N", "Ga", "N", "Al", "N", "Al", "N", "Al", "N", "Ga", "N", "Al", "N", "Al", "N", "Al", "N", "Al", "N", "Al", "N", "Al", "N", "Al", "N", "Ga", "N", "Al", "N", "Ga", "N", "Al", "N", "Ga", "N", "Ga", "N", "Ga", "N", "Ga", "N", "Ga", "N", "Ga", "N", "Ga", "N", "Ga", "N", "Ga", "N", "Ga", "N", "Ga", "N", "Ga", "N", "Ga", "N", "Ga", "N", "Ga", "N", "Ga", "N", "Ga", "N", "Ga", "N", "Ga", "N", "Ga", "N", "Ga", "N", "Ga", "N", "Ga", "N", "Ga", "N"], "positions_A": [[0.001, 1.831, 1.225], [-0.001, 1.833, 3.133], [1.588, 0.917, 3.703], [1.556, 0.898, 0.632], [0.002, 1.836, 6.159], [0.003, 1.798, 8.053], [1.588, 0.917, 8.637], [1.591, 0.918, 5.602], [-1.595, 4.597, 1.225], [-1.595, 4.594, 3.133], [-0.005, 3.671, 3.698], [-0.034, 3.655, 0.688], [-1.592, 4.595, 6.159], [-1.624, 4.615, 8.053], [-0.003, 3.673, 8.639], [-0.003, 3.672, 5.603], [3.183, 1.838, 1.214], [3.183, 1.838, 3.181], [4.776, 0.922, 3.715], [4.809, 0.94, 0.608], [3.18, 1.836, 6.167], [3.178, 1.835, 8.076], [4.775, 0.92, 8.623], [4.773, 0.922, 5.612], [1.598, 4.597, 1.225], [1.594, 4.595, 3.19], [3.187, 3.675, 3.715], [3.218, 3.695, 0.608], [1.591, 4.593, 6.155], [1.622, 4.611, 8.055], [3.184, 3.675, 8.623], [3.185, 3.672, 5.612], [0.001, 1.831, 11.139], [-0.001, 1.833, 13.048], [1.588, 0.917, 13.618], [1.556, 0.898, 10.546], [-1.595, 4.597, 11.139], [-1.595, 4.594, 13.048], [-0.005, 3.671, 13.612], [-0.034, 3.655, 10.603], [3.183, 1.838, 11.128], [3.183, 1.838, 13.095], [4.776, 0.922, 13.629], [4.809, 0.94, 10.523], [1.598, 4.597, 11.14], [1.594, 4.595, 13.105], [3.187, 3.675, 13.629], [3.218, 3.695, 10.523], [0.0, 1.837, 16.163], [-0.0, 1.837, 18.115], [1.591, 0.919, 18.753], [1.591, 0.919, 15.524], [0.0, 1.837, 21.343], [-0.0, 1.837, 23.295], [1.591, 0.919, 23.934], [1.591, 0.919, 20.705], [0.0, 1.837, 26.524], [-0.0, 1.837, 28.476], [1.591, 0.919, 29.115], [1.591, 0.919, 25.886], [-1.591, 4.593, 16.163], [-1.591, 4.593, 18.115], [-0.0, 3.674, 18.753], [0.0, 3.674, 15.524], [-1.591, 4.593, 21.343], [-1.591, 4.593, 23.295], [-0.0, 3.674, 23.934], [0.0, 3.674, 20.705], [-1.591, 4.593, 26.524], [-1.591, 4.593, 28.476], [-0.0, 3.674, 29.115], [0.0, 3.674, 25.886], [3.182, 1.837, 16.163], [3.182, 1.837, 18.115], [4.773, 0.919, 18.753], [4.773, 0.919, 15.524], [3.182, 1.837, 21.343], [3.182, 1.837, 23.295], [4.773, 0.919, 23.934], [4.773, 0.919, 20.705], [3.182, 1.837, 26.524], [3.182, 1.837, 28.476], [4.773, 0.919, 29.115], [4.773, 0.919, 25.886], [1.591, 4.593, 16.163], [1.591, 4.593, 18.115], [3.182, 3.674, 18.753], [3.182, 3.674, 15.524], [1.591, 4.593, 21.343], [1.591, 4.593, 23.295], [3.182, 3.674, 23.934], [3.182, 3.674, 20.705], [1.591, 4.593, 26.524], [1.591, 4.593, 28.476], [3.182, 3.674, 29.115], [3.182, 3.674, 25.886]]}, "superlattice_after_relaxing": {"cell_A": [[6.364, 0.0, 0.0], [-3.182, 5.511, 0.0], [0.0, 0.0, 30.414]], "symbols": ["Al", "N", "Al", "N", "Al", "N", "Al", "N", "Al", "N", "Al", "N", "Al", "N", "Ga", "N", "Ga", "N", "Al", "N", "Al", "N", "Al", "N", "Ga", "N", "Al", "N", "Al", "N", "Al", "N", "Al", "N", "Al", "N", "Al", "N", "Al", "N", "Ga", "N", "Al", "N", "Ga", "N", "Al", "N", "Ga", "N", "Ga", "N", "Ga", "N", "Ga", "N", "Ga", "N", "Ga", "N", "Ga", "N", "Ga", "N", "Ga", "N", "Ga", "N", "Ga", "N", "Ga", "N", "Ga", "N", "Ga", "N", "Ga", "N", "Ga", "N", "Ga", "N", "Ga", "N", "Ga", "N", "Ga", "N", "Ga", "N", "Ga", "N", "Ga", "N", "Ga", "N"], "positions_A": [[0.002, 1.838, 1.234], [-0.0, 1.837, 3.133], [1.587, 0.916, 3.711], [1.555, 0.898, 0.654], [0.002, 1.835, 6.17], [0.003, 1.797, 8.053], [1.588, 0.917, 8.645], [1.59, 0.918, 5.6], [-1.589, 4.594, 1.234], [-1.591, 4.592, 3.133], [-0.005, 3.671, 3.715], [-0.036, 3.653, 0.655], [-1.592, 4.596, 6.17], [-1.624, 4.615, 8.053], [-0.003, 3.672, 8.651], [-0.003, 3.673, 5.607], [3.182, 1.837, 1.233], [3.183, 1.838, 3.186], [4.777, 0.922, 3.725], [4.81, 0.939, 0.633], [3.18, 1.836, 6.176], [3.179, 1.835, 8.075], [4.775, 0.92, 8.634], [4.773, 0.921, 5.611], [1.591, 4.593, 1.235], [1.592, 4.593, 3.19], [3.187, 3.676, 3.725], [3.218, 3.696, 0.633], [1.592, 4.593, 6.168], [1.623, 4.611, 8.058], [3.184, 3.675, 8.634], [3.184, 3.673, 5.611], [0.002, 1.831, 11.15], [-0.0, 1.833, 13.048], [1.586, 0.916, 13.628], [1.556, 0.898, 10.545], [-1.596, 4.597, 11.15], [-1.595, 4.595, 13.048], [-0.005, 3.671, 13.621], [-0.035, 3.654, 10.604], [3.183, 1.838, 11.143], [3.183, 1.838, 13.1], [4.778, 0.922, 13.64], [4.809, 0.94, 10.525], [1.599, 4.597, 11.152], [1.594, 4.595, 13.105], [3.188, 3.677, 13.64], [3.219, 3.695, 10.525], [0.001, 1.839, 16.163], [0.001, 1.838, 18.121], [1.591, 0.919, 18.748], [1.589, 0.917, 15.519], [-0.001, 1.837, 21.334], [-0.001, 1.837, 23.293], [1.591, 0.919, 23.919], [1.591, 0.919, 20.708], [0.001, 1.838, 26.504], [0.002, 1.839, 28.462], [1.587, 0.916, 29.1], [1.591, 0.919, 25.877], [-1.589, 4.593, 16.163], [-1.59, 4.593, 18.121], [0.001, 3.675, 18.748], [-0.003, 3.673, 15.515], [-1.591, 4.593, 21.334], [-1.592, 4.592, 23.293], [0.0, 3.674, 23.919], [0.0, 3.674, 20.708], [-1.59, 4.594, 26.504], [-1.588, 4.594, 28.462], [-0.004, 3.672, 29.1], [0.0, 3.674, 25.878], [3.181, 1.837, 16.16], [3.181, 1.837, 18.119], [4.773, 0.918, 18.745], [4.776, 0.921, 15.527], [3.182, 1.837, 21.334], [3.182, 1.837, 23.293], [4.772, 0.918, 23.922], [4.773, 0.918, 20.705], [3.18, 1.836, 26.51], [3.179, 1.836, 28.472], [4.776, 0.92, 29.09], [4.772, 0.918, 25.882], [1.59, 4.592, 16.157], [1.59, 4.592, 18.117], [3.182, 3.674, 18.745], [3.185, 3.675, 15.527], [1.591, 4.593, 21.334], [1.591, 4.593, 23.293], [3.181, 3.674, 23.922], [3.182, 3.674, 20.705], [1.589, 4.592, 26.51], [1.588, 4.591, 28.472], [3.185, 3.676, 29.09], [3.181, 3.674, 25.882]]}, "run_times": ["r²SCAN+rVV10 relaxation of a strained layer in VASP, 2 runs (4 to 32 atoms): 84 to 821 s each on 16 vCPUs (Intel Xeon).", "r²SCAN and HSE06 levels of a strained layer in VASP, 2 runs (4 to 32 atoms): 319 to 803 s each on 16 vCPUs (AMD EPYC).", "r²SCAN levels of a strained layer, without and with spin–orbit coupling, in VASP, 2 runs (4 to 32 atoms): 88 to 441 s each on 16 vCPUs (AMD EPYC, Intel Xeon).", "r²SCAN relaxation of the superlattice in VASP, 2 runs (96 atoms): 1,191 to 1,206 s each on 60 vCPUs (AMD EPYC)."]}